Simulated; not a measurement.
{"formula": "TiFeP", "space_group": "P2_1/m", "property": "relaxed structure and formation energy", "method": {"name": "r²SCAN", "program": "dft", "known_error": "On magnetic metals in our tests, it missed measured formation enthalpies by 0.08 eV per atom and volumes by 2% on average. Its competing phases and elements may have used any of our builds. Put on one zero, their energies agreed within 0.13 meV per atom in nine of ten, but about one magnetic run in fifty ended in another state."}, "notes": ["A learned potential took the relaxation's first steps, and DFT finished it. No distortion of lower symmetry was looked for, except any that an order of spins or orbitals brings, so the crystal may be unstable against one.", "The hull is built from a list of measured and predicted phases of these elements, in the same method. Most of those were relaxed by a learned potential and then loosely by DFT, which in a few left the potential's cell as it was.", "In our tests the cohesive energies of 22 transition metals missed by 0.4 eV per atom on average, and a compound carries its elements' errors in proportion.", "The states at the Fermi level are averaged over about 0.1 eV.", "A label such as Ti1 counts that element's sites, in the structure's order.", "The formation energy is relative to ω-Ti (lower in r²SCAN than its usual form), ferromagnetic bcc Fe and black P (measured enthalpies usually start from red P or else from white P, which lies higher).", "r²SCAN puts the magnetic metals Cr, Fe and Co too low in energy beside many of their compounds, so one that has been made can seem unstable, most of all where that element is among its competing phases. In our tests, the formation energies of CoSb, Co₂P, Zr₂Co, HfCo₂, FeGe, FeSi and Cr₃Si lay about 0.1 to 0.2 eV per atom above measured ones, but those of Pt's alloys with Cr or Fe (CrPt₃, FePt, FePt₃ and Fe₃Pt) lay about as far below.", "r²SCAN can give a metal moments that are too large, or that the real one lacks, and can choose the wrong order."], "values": {"formation_energy_eV_per_atom": -0.98, "energy_above_hull_meV_per_atom": 21, "cohesive_energy_eV_per_atom": 5.23, "band_gap_eV": 0.0, "states_at_fermi_level_per_eV_per_atom": 0.49, "unenhanced_sommerfeld_coefficient_mJ_per_K2_per_mol_of_atoms": 1.17, "density_g_per_cm3": 5.95, "volume_Å3_per_atom": 12.53, "magnetic_order": "ferrimagnetic", "kind_of_order_is_decided_in_this_method": true, "net_moment_μB_per_formula_unit": 0.49, "dimensions_of_bonding": 3, "is_polar": false, "nearest_neighbours_Å": {"Fe–P": 2.29, "Ti–P": 2.5}, "neighbours": {"Ti1": "5 P (3 at 2.54 and 2 at 2.55 Å), 7 Fe at 2.71 to 2.82 Å and 3 Ti (1 at 3.21, 1 at 3.24 and 1 at 3.29 Å)", "Ti2": "5 P (2 at 2.51, 2 at 2.53 and 1 at 2.55 Å), 5 Fe (4 at 2.76 and 1 at 2.99 Å) and 5 Ti at 3.04 to 3.29 Å", "Ti3": "5 P (1 at 2.50, 2 at 2.53 and 2 at 2.54 Å), 6 Fe at 2.72 to 3.08 Å and 4 Ti (2 at 3.08, 1 at 3.21 and 1 at 3.28 Å)", "Fe1": "4 P (3 at 2.33 and 1 at 2.35 Å), 3 Fe (2 at 2.54 and 1 at 2.65 Å) and 5 Ti (2 at 2.72, 2 at 2.73 and 1 at 2.87 Å) [FeP₄ tetrahedron, angles 95 to 118°]", "Fe2": "4 P (2 at 2.29, 1 at 2.33 and 1 at 2.40 Å), 2 Fe at 2.58 Å and 6 Ti at 2.71 to 2.99 Å [FeP₄ tetrahedron, angles 97 to 118°]", "Fe3": "4 P (2 at 2.29, 1 at 2.33 and 1 at 2.34 Å), 1 Fe at 2.65 Å and 7 Ti at 2.76 to 3.08 Å [FeP₄ tetrahedron, angles 97 to 116°]", "P1": "5 Fe (2 at 2.29 and 3 at 2.33 Å) and 4 Ti (1 at 2.50, 2 at 2.53 and 1 at 2.54 Å)", "P2": "3 Fe (2 at 2.33 and 1 at 2.35 Å) and 6 Ti (2 at 2.53 and 4 at 2.54 Å)", "P3": "4 Fe (2 at 2.29, 1 at 2.34 and 1 at 2.40 Å) and 5 Ti (2 at 2.51 and 3 at 2.55 Å)"}, "lowest_mixture_of_other_formulas": [{"formula": "Ti3Fe5P4", "space_group": "Pm", "share_of_atoms": 0.571, "formation_energy_eV_per_atom": -0.805, "structure_is_from": "the Materials Project"}, {"formula": "Ti4Fe2P3", "space_group": "Amm2", "share_of_atoms": 0.429, "formation_energy_eV_per_atom": -1.04, "structure_is_from": "the Materials Project"}], "energy_above_that_mixture_meV_per_atom": -74}, "structure": {"cell": {"a": 6.193, "b": 3.417, "c": 10.655, "beta": 90.15}, "sites": [["Ti", "2e", 0.032, 0.25, 0.2139], ["Ti", "2e", 0.536, 0.25, 0.1164], ["Ti", "2e", 0.6497, 0.25, 0.4173], ["Fe", "2e", 0.009, 0.25, 0.5878], ["Fe", "2e", 0.1371, 0.25, 0.957], ["Fe", "2e", 0.633, 0.25, 0.706], ["P", "2e", 0.2455, 0.25, 0.4178], ["P", "2e", 0.2645, 0.25, 0.7513], ["P", "2e", 0.7564, 0.25, 0.9141]], "relaxed_in": "r²SCAN", "before_relaxation": {"source": "a calculated one from the Alexandria database", "space_group": "P2_1/m", "cell": {"a": 6.049, "b": 3.563, "c": 10.307, "beta": 90.41}, "sites": [["Ti", "2e", 0.0156, 0.25, 0.2066], ["Ti", "2e", 0.5225, 0.25, 0.1199], ["Ti", "2e", 0.6545, 0.25, 0.4216], ["Fe", "2e", 0.0086, 0.25, 0.5888], ["Fe", "2e", 0.1473, 0.25, 0.9608], ["Fe", "2e", 0.6441, 0.25, 0.7048], ["P", "2e", 0.2367, 0.25, 0.4118], ["P", "2e", 0.2732, 0.25, 0.7513], ["P", "2e", 0.7717, 0.25, 0.9197]]}}, "notes_on_the_results": {"notes": ["Through its 5 P, Ti1 shares edges with 5 Ti and 7 Fe, and corners with 11 Ti (Ti–P–Ti 121 to 139°) and 5 Fe. Through its 5 P, Ti2 shares edges with 7 Ti and 5 Fe, and corners with 8 Ti (Ti–P–Ti 136 to 139°) and 8 Fe. Through its 5 P, Ti3 shares edges with 6 Ti and 6 Fe, and corners with 7 Ti (Ti–P–Ti 121 to 138°) and 9 Fe. Through its 4 P, Fe1 shares edges with 5 Ti and 3 Fe, and corners with 8 Ti and 8 Fe (Fe–P–Fe 95 to 139°). Through its 4 P, Fe2 shares edges with 6 Ti and 2 Fe, and corners with 9 Ti and 7 Fe (Fe–P–Fe 97 to 131°). Through its 4 P, Fe3 shares edges with 7 Ti and 1 Fe, and corners with 5 Ti and 11 Fe (Fe–P–Fe 97 to 139°).", "The crystal lies 21 meV per atom above another structure of this formula, one from the Materials Project in space group P-62m. That structure has a formation energy of −1.001 eV per atom and 12.5 Å³ per atom, and is listed with 9 atoms in its primitive cell. On its own mesh of k-points, that structure's gap is zero in r²SCAN (a full calculation may find another magnetic order, and a gap that differs by about 1 eV). The Materials Project or the COD lists a sample in that space group."]}, "run_times": {"relaxation_and_ground_state": ["The learned potential PET-OMat, first guess at the structure, which DFT may not use (18 atoms): 12 s on 4 vCPUs (AMD EPYC).", "r²SCAN single point, 2 runs (18 atoms, 48 k-points, spin-polarised): 51 to 66 s each on 4 vCPUs (Intel Xeon).", "r²SCAN single point, 68 runs: from 12 s (18 atoms, 150 k-points, light settings) to 5.0 min (36 atoms, 75 k-points, spin-polarised, light settings) on 16 vCPUs, summing to 56 min.", "r²SCAN relaxation, 13 runs: from 24 s (18 atoms, 162 k-points, spin-polarised, 3 steps) to 3.8 min (36 atoms, 96 k-points, spin-polarised, 7 steps) on 16 vCPUs (Intel Xeon), summing to 21 min.", "r²SCAN single point, 2 runs (18 atoms, spin-polarised, light settings): 1.7 min (120 k-points) and 6.2 min (150 k-points) on 16 vCPUs (Intel Xeon).", "r²SCAN single point with band energies (18 atoms, 396 k-points, bands at 256 k-points, spin-polarised): 45 s on 16 vCPUs (Intel Xeon).", "Together these used 23 vCPU-hours."]}}